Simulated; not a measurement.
{"formula": "BaIr2In2", "space_group": "I4/mmm", "property": "Mössbauer parameters", "of": {"nucleus": "193Ir"}, "method": {"name": "r²SCAN", "program": "dft", "known_error": "These runs use's own PAW data, which differ from the ground state's."}, "notes": ["Spin–orbit coupling is left out, which can move the gradients at and beside Ir and In. In our tests it moved some heavy elements' by next to nothing, and Bi's in Bi₂Se₃ by over half."], "values": {"sites": {"Ir": {"isomer_shift_mm_per_s": 1.22, "quadrupole_splitting_mm_per_s": 0.84, "Vzz_1e21_V_per_m2": 5.48, "asymmetry": 0, "Vzz_axis": "along c (towards a neighbouring Ir)"}}}, "structure": {"cell": {"a": 4.588, "c": 11.151}, "sites": [["Ba", "2a", 0, 0, 0], ["Ir", "4e", 0, 0, 0.3903], ["In", "4d", 0, 0.5, 0.25]], "relaxed_in": "r²SCAN", "starting_structure": "a calculated one from the Alexandria database"}, "ground_state": {"method": "r²SCAN", "program": "dft", "energy_above_hull_meV_per_atom": 10, "magnetic_order": "none"}, "notes_on_the_results": {"notes": ["The parameters are for atoms at rest. Velocities are for the γ ray of 73 keV. The splitting has the sign of eQVzz, for the ground level's tabulated quadrupole moment Q of +751 mb (Stone, IAEA, INDC(NDS)-0833, 2021).", "By Löwdin's projections in the DFT code, Ir's d orbitals hold 8.14 electrons, and dxy + dx²−y² − (dxz + dyz)/2 − dz² is +0.24, with z along the axis of Vzz. These counts move charge from anions to cations, so they compare only between sites with like neighbours, and to about 0.03 electron. A positive imbalance makes Vzz more positive, but uneven p orbitals, which aren't counted, often outweigh it.", "The isomer shift is against Ir metal, from the density at the nucleus by a straight line that is fitted to the measured shifts of 7 sites. So few sites make the known error itself unsure, and five of them are complex ions, which we calculated in salts of our own choice."]}, "run_times": {"this_property": ["r²SCAN single point with electric field gradients (5 atoms, 3,888 k-points): 49 s on 4 vCPUs (Intel Xeon).", "r²SCAN single point with electric field gradients on a coarser k-mesh as a check (5 atoms, 1,600 k-points): 13 s on 4 vCPUs (Intel Xeon).", "r²SCAN single point (5 atoms, 864 k-points): 16 s on 4 vCPUs (AMD EPYC).", "Together these used 5.2 vCPU-minutes."]}}